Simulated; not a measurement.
{"formula": "ScFe3C", "space_group": "Pm-3m", "property": "optical response and colour of a metal", "method": {"name": "r²SCAN", "program": "dft", "known_error": "In our tests on 21 metals, its reflectance near 633 nm missed the measured one by 4 percentage points in the median, but by 19 to 28 in copper, TiN and AuAl₂, and in an earlier test by 38 in VN."}, "notes": ["The spectrum is that of independent particles, without local fields or spin–orbit coupling. The free electrons' damping isn't calculated, but taken as 0.1 eV. The transitions between bands are smeared by 0.1 eV, and their lifetimes, which would smooth peaks and dips, are left out.", "A reflectance is a flat surface's at normal incidence, and the colour is that of its mirror reflection in daylight. They and ε are means over polarisations. The film is free-standing and has that mean ε, and the sunlight is AM1.5G. The sphere is far smaller than the wavelength, and a value for a range is a mean over photon energy. The dip is the lowest clear local minimum from 390 to 750 nm, and its place is only rough.", "These are the figures of the magnetic order that is given, and can change much with that order. The plasma energy and colour can be far off if the moments are false. Its magnetic order, with its orbitals, has less symmetry than the structure, and so adds to any difference between polarisations. Domains, or warmth, would average that part out.", "The lowest plasmon is taken as the first energy at which ε₁ rises through zero with an ε₂ under 2, or under 5 if that zero is sharp. The strongest peak of energy loss can lie far higher. Over 8 eV ε₁ often grazes zero, so the plasmon can be many eV wide, and another zero could have counted. Its energy hasn't been tested against measurement.", "The remaining notes are on the crystal's structure and ground state.", "r²SCAN puts the magnetic metals Cr, Fe and Co too low in energy beside many of their compounds, so one that has been made can seem unstable, most of all where that element is among its competing phases.", "A non-collinear magnetic order, of which none was calculated, may be lower.", "r²SCAN can give a metal moments that are too large, or that the real one lacks, and can choose the wrong order."], "caution": "The crystal's structure or ground state is in some doubt; see the notes after the results.", "values": {"unscreened_plasma_energy_of_free_electrons_eV": 2.72, "polarisation_of_plasmon_and_onset": "in the direction in which the crystal conducts best", "lowest_plasmon_eV": 12.6, "interband_onset_eV": null, "reflectance_percent": {"450 nm": 39, "550 nm": 43, "633 nm": 44, "650 nm": 44}, "permittivity_at_633_nm": {"ε1": 6.0, "ε2": 15}, "dip_in_reflectance": {"wavelength_nm": 460, "reflectance_percent": 39}, "interband_ε2": {"0.5 eV": 69, "0.75 eV": 27, "1 eV": 18, "1.25 eV": 17, "1.5 eV": 15, "2 eV": 15, "3 eV": 14, "5 eV": 7.8}, "colour_CIELAB": {"L*": 72, "a*": 0, "b*": 4, "C*": 4}, "sunlight_absorbed_by_an_opaque_piece_percent": 51, "daylight_through_a_10_nm_film_percent": 31, "width_of_hyperbolic_range_eV": null, "absorption_of_a_small_sphere_in_water_um2_per_um3": {"400 to 700 nm": 13, "700 to 1350 nm": 6.9}, "mean_interband_ε2_from_800_to_2500_nm": 24}, "structure": {"cell": {"a": 3.915}, "sites": [["Sc", "1a", 0, 0, 0], ["Fe", "3c", 0, 0.5, 0.5], ["C", "1b", 0.5, 0.5, 0.5]], "relaxed_in": "r²SCAN", "starting_structure": "a calculated one from the Alexandria database"}, "ground_state": {"method": "r²SCAN", "program": "dft", "energy_above_hull_meV_per_atom": 243, "magnetic_order": "antiferromagnetic", "kind_of_order_is_decided_in_this_method": false}, "notes_on_the_results": {"notes": ["The free electrons' plasma energy is 2.72 eV (3.1 at 36° from b, 3.1 at 42° from a and 1.6 at 55° from a). The plasmon is given for light polarised in the direction in which the crystal conducts best. That polarisation's ε₁ first rises through zero at 1.37 eV, but with an ε₂ of 17 that is too damped to count as a plasmon. The lowest zero that is sharp, or has little loss, is the plasmon at 12.60 eV.", "Up to 8 eV, the mean ε₂ of the transitions between bands has local peaks of 17 at 3.3 eV and 7.5 at 7.4 eV. For light polarised in the direction in which the crystal conducts best, the ε₂ of the transitions between bands is already over 1 at 0.3 eV, the lowest energy that is looked at, so no onset is given. A clear window, in which it stays under 1 just above the plasmon, is looked for only where the plasmon lies under 5 eV.", "At 633 nm, depending on the polarisation, the reflectance runs from 43 to 45%, a contrast of 2 points.", "The absorption of a small sphere of it in water has no strong, clear peak between 0.5 and 5 eV, but rises to 60 μm² per μm³ by 5 eV. The sphere's plasmon needs ε₁ near −3.5 and a small ε₂.", "From 3.52 eV to 4.44 eV, ε₁ is negative for one polarisation and positive for another, and that is the widest of several such stretches. But to count as hyperbolic it has to be larger in size than ε₂ in both, and no such range is 0.05 eV wide. Within that stretch it comes nearest at 4.24 eV, where ε is −2.7 + 13i at 55° from a and 1.4 + 11i at 38° from a.", "The order of its spins splits polarisations that the structure makes alike, so its contrast between polarisations and any hyperbolic range may owe something to that order, and aren't given as values.", "The remaining notes are on the crystal's structure and ground state.", "The magnetic order is undecided, since the lowest states are too close to rank with confidence.", "In its magnetic order, a distortion strains the crystal by up to 2.5%, which is averaged out in the structure that is given."]}, "run_times": {"this_property": ["r²SCAN single point with independent-particle optics (10 atoms, 9×9×9 k-mesh, 143 bands, k·p interpolation between the k-points, spin-polarised): 63 s on 16 vCPUs (AMD EPYC)."]}}